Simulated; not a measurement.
{"formula": "CdCl2", "space_group": "R-3m", "property": "the electronic and static permittivities, Born charges and optical vibrations at Γ", "method": {"name": "the dielectric response, starting from the crystal as relaxed in revPBE", "program": "our DFT code", "run_in": "revPBE", "as_run": ["Our DFT code calculated the response to a field and the vibrations at Γ by perturbation theory in revPBE, for the relaxed crystal."], "by_quantity": ["birefringence: revPBE, of the electrons alone, at long wavelengths; in size", "refractive index: revPBE, of the electrons alone, at long wavelengths"], "in_general": "Perturbation theory gives the electronic permittivity and, except in most magnets, the Born charges. Where it can't take the ground state's functional, another stands in. Harmonic vibrations give the ions' part. Against measurements, r²SCAN's electronic permittivity was typically 5% off (HSE06's 2%), at worst 31% high or 66% low, and the top frequency 3%. Across 120 crystals, r²SCAN's static permittivity was typically 4% off below 20, and 21% above. Our DFT code gives the electrons' response and force constants. A repeat uses VASP. Our own scripts take slopes where runs give only forces or Berry phases, impose symmetry and sum rules, find the modes, and apply Gonze and Lee's formulas."}, "notes": ["Our DFT code calculated the response to a field and the vibrations at Γ by perturbation theory in revPBE, for the relaxed crystal."], "caution": "Some of these results are doubtful; see the notes after them.", "structure": {"cell": {"a": 3.966, "c": 23.817}, "sites": [["Cd", "3a", 0, 0, 0], ["Cl", "6c", 0, 0, 0.273]], "relaxed_in": "revPBE", "starting_structure": "a measured one from the Crystallography Open Database"}, "values": {"electronic_permittivity": 2.59, "static_permittivity": 5.9, "refractive_index": 1.61, "birefringence": 0.301, "lowest_optical_vibration_at_Γ_in_cm⁻¹": 107, "highest_vibration_at_Γ_without_the_longitudinal_shift_in_cm⁻¹": 199, "highest_vibration_at_Γ_with_the_longitudinal_shift_in_cm⁻¹": 213}, "notes_on_the_results": {"notes": ["Electronic permittivity ε∞, with the ions held: 2.91 in the plane of a and b and 1.97 along c, with a mean of 2.59. Well below the gap and above the vibrations, the mean gives a refractive index of 1.610, and the birefringence is 0.301, with the lower index for a field along c.", "Born charges in e, as means over directions: Cd +2.16 (principal values +1.05, +2.72 and +2.72), Cl −1.08 (principal values −1.36, −1.36 and −0.53).", "Static permittivity, with the ions free and the cell held: 7.76 in the plane of a and b and 2.26 along c, with a mean of 5.93. Of the 3.33 that the ions add to the mean, 3.24 comes from the vibration at 126 cm⁻¹ (kinetic energy 61% Cl and 39% Cd). The polar vibrations' mean frequency, weighted by what each adds and taken over inverse squares, is 127 cm⁻¹.", "Optical vibrations at Γ, without the longitudinal shift, in cm⁻¹: 107 (×2), 126* (×2), 197, 199*. Those marked * are infrared-active. The lowest one's kinetic energy is 100% Cl, and the highest one's 61% Cl and 39% Cd. With the field that a long polar wave brings, the highest frequency in any direction is 213 cm⁻¹."], "on_the_method": {"caveats": ["Its layers, chains or molecules are all but unbound in this functional, so its volume probably depends on where the relaxation stopped."]}}, "run_times": {"this_calculation": ["Our DFT code, revPBE DFPT Γ-point phonons, permittivity and Born charges with their ground state (3 atoms, 100 k-points, 240-point k-mesh for the field's response in a reduced basis): 2.0 min on 4 vCPUs (AMD EPYC)."]}}